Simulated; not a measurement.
{"property": "capture of carriers at a defect's level", "host": "3C-SiC", "formula": "SiC", "space_group": "F-43m", "defect": "a vacancy of Si", "symbol": "v_Si", "level": "(0/-1)", "method": "Every value is calculated by DFT, and not measured, in our plane-wave PAW DFT code. Each is under its method's name: the screened hybrid HSE06; DD-r²SCAN, which is r²SCAN with a share of 1/ε∞ = 0.153 of unscreened exact exchange; the middle-range hybrid HISS; or plain r²SCAN, whose gap is too narrow. The cell has 216 sites, on r²SCAN's lattice, with a shifted 2×2×2 k-mesh and smooth cutoffs centred on 390 eV (HSE06, DD-r²SCAN, HISS and r²SCAN). Each charge's start came from a search of many sites, shapes and spins in r²SCAN and HSE06, on an earlier build. HSE06 relaxed those starts. To find two states that a downhill path joins, one charge's structure is then given the other charge and relaxed. Each method relaxed both states at those spins, and followed each along the line through the minima, with closed shells kept unpolarised. Lower electronic states were searched for at both minima's structures, and not at the other points. The points take a looser SCF tolerance than the default, which moved a test's energy by under 0.2 meV. Where the carrier leaves its orbital on the defect, the difference of the two curves is extended as a straight line. Levels have Kumagai and Oba's correction (Phys. Rev. B 89, 195205), and count from that method's own band edges. The ions beyond the cell are added, as a second vibration that a point charge displaces, to the relaxation energies, Huang–Rhys factors, light, barriers and cross-sections. Cross-sections follow Alkauskas, Yan and Van de Walle (Phys. Rev. B 90, 075202), on each method's anharmonic curves. All take HSE06's electron–phonon coupling with the bands within 26 meV of the edge, uncorrected for the cell's charge, and a point charge's Sommerfeld factor at HSE06's harmonic mean mass. That analysis is by our own code. There is no spin–orbit coupling, dispersion term, vibrational entropy or narrowing of the gap by vibrations.", "lab_check": {"result": "This kind missed most of the marks that were set before it was compared with measurements. Only its levels passed. The figures are HSE06's, mostly for Si, Ge and GaN, and no gate oxide or silicon nitride was checked.", "levels": "Passed in HSE06 and DD-r²SCAN, and missed in the other two. 55 of 57 were found, and missed by 0.13 eV on average (10% of the gap), and by up to 0.67. DD-r²SCAN's missed by 0.13, HISS's by 0.18 and r²SCAN's by 0.28. Differences within a host missed by 0.14 eV, which is 90% of their mean size, though those over 0.2 eV had the right sign in 93% of pairs. The only three in oxides (Ga₂O₃ and ZnO) were all about 0.4 eV too shallow (34 to 71% of their depth). HSE06's gaps of GaN and AlN are 8% too narrow, and the other hybrids' 5 to 16% too wide. Oxides' gaps may be further off.", "relaxation_energies": "Missed. 20 were too large by 0.17 eV on average (53% of the measured mean), as an offset and not a factor, and the other hybrids' were larger still. In GaN about 0.07 eV of that comes from how the measured ones are defined. Changes within a host were good to 28%, and those over 0.1 eV had the right sign in 96% of pairs. Ten phonon energies were 37% too low, largely as they leave out the ions beyond the cell.", "light": "Missed. All 16 energies were too low, by 0.45 eV on average (17%; DD-r²SCAN's missed by 12% and HISS's by 11%) and by up to 1.3 in ZnO, though changes over 0.2 eV within a host all had the right sign. Ten widths in GaN were within 11% on average, but their order was unreliable.", "cross_sections": "Missed badly. 30 of 44 got a value. The 16 that release under three times their relaxation energy were off by a median factor of 10, and by up to 10⁵. The other 14 were off by a median factor of about 6,000, and by up to 10¹⁰ or more, nearly all too low, as were all 7 at attractive centres.", "barriers": "Missed. The cross-sections' own had a value for only 11, which missed by 0.02 eV on average, or as much as their size. Of the 16 classical barriers on the curves, 8 were under 0.1 eV, and the rest were 0.12 to 2.3 eV. So a high barrier or a small cross-section here doesn't show that the real capture is slow."}, "known_error": "A random sample, of 69 levels of 25 defects, was repeated in HSE06 in a cell about twice as large, at one k-point. In gaps over 2 eV the levels moved by 0.3% of the gap on average, the relaxation energies by 1.5% of their mean and the barriers by 5% of theirs. In narrower gaps those were 1.3%, 7% and 27%, the last mostly in a few cases. Cross-sections typically moved under twofold, but at worst by over 10⁵ (in Ge). By the later, fuller set of those repeats, about one in nine distances between the minima, and one in seven Huang–Rhys factors, moved by 10% or more. Searching 26 crossings in all coordinates changed their barriers by about 20% of their mean, and lowered 5 by over 0.1 eV. In a small cell, VASP's HSE06 repeated 172 sums of the two relaxation energies to 0.3% of their mean in the wider gaps, and to 0.5% in the narrower. In one more it ended in another electronic state, and was 55% higher. A barrier that rests on an extended curve is rough. Searching 61 defects again, with three times the random moves, found a lower state at 7 of their 183 stable charges (4%).", "definitions": "Q is the mass-weighted distance along the straight line from the higher charge's minimum (x = 0) to the lower's (x = 1). A charge's relaxation energy is its energy at the other's structure above its own minimum. Its phonon energy is from the cell's curvature along Q about that minimum, and its Huang–Rhys factor counts the phonons in its relaxation. A barrier on the curves is the least classical energy at which the two states meet, with the carrier at its band's edge. Tunnelling or a crossing off the line can make a real activation energy far lower, and a repulsive centre's field adds to it. Marcus's is (released − λ)²/4λ, for the mean relaxation energy λ, where the two are within twofold. A capture is inverted if it releases more than the final charge's relaxation energy. Light's energies are vertical ones, between the level and that band's edge. They're given where they lie in the gap and both charges keep the carrier on the defect, and don't show that it glows. A width is at half height, for a Gaussian. It takes one vibration along the line for all those in the cell, and so is narrower than they would give wherever soft and stiff ones both take part. A cross-section is for direct capture by many phonons alone, into one final structure, and is the coefficient over √(3kT/m), with the density-of-states mass. It leaves out capture through excited or hydrogen-like states, other vibrations, Auger capture and light, so a real one can be far larger. The carrier is taken to be in its band, though many oxides trap holes by themselves. A host's atom between the sites, with an empty site beside it, has sometimes just swung aside by about 1 Å, with its bonds whole. A small v is a vacancy.", "notes_with_values_in_HSE06_unless_they_name_another_method": ["Some of these results are doubtful; see the notes after them."], "band_gap_eV": {"HSE06": 2.23, "DD-r²SCAN": 2.6, "HISS": 2.75, "r²SCAN": 1.72}, "level_above_valence_band_eV": {"HSE06": 1.59, "DD-r²SCAN": 1.81, "HISS": 2.09, "r²SCAN": 1.17}, "distance_between_the_minima_u½Å": {"HSE06": 0.72, "DD-r²SCAN": 0.71, "HISS": 0.9, "r²SCAN": 0.65}, "longest_move_of_an_atom_Å": {"HSE06": 0.06, "DD-r²SCAN": 0.06, "HISS": 0.13, "r²SCAN": 0.05}, "part_of_each_relaxation_energy_from_ions_beyond_the_cell_eV": 0.08, "states": [{"charge": 0, "net_spin_μB": 0, "structure_in_HSE06": "A 4-fold site of Si is empty.", "relaxation_energy_eV": {"HSE06": 0.25, "DD-r²SCAN": 0.26, "HISS": 0.41, "r²SCAN": 0.23}, "phonon_energy_meV": {"HSE06": 53, "DD-r²SCAN": 55, "HISS": 59, "r²SCAN": 54}, "Huang_Rhys_factor": {"HSE06": 3.9, "DD-r²SCAN": 4.0, "HISS": 6.3, "r²SCAN": 3.4}}, {"charge": -1, "net_spin_μB": 1, "structure_in_HSE06": "A 4-fold site of Si is empty.", "relaxation_energy_eV": {"HSE06": 0.26, "DD-r²SCAN": 0.26, "HISS": 0.31, "r²SCAN": 0.23}, "phonon_energy_meV": {"HSE06": 53, "DD-r²SCAN": 55, "HISS": 55, "r²SCAN": 55}, "Huang_Rhys_factor": {"HSE06": 4.0, "DD-r²SCAN": 4.0, "HISS": 4.8, "r²SCAN": 3.4}}], "electron_capture": {"reaction": "v_Si(0) + e⁻ → v_Si(-1)", "centre": "neutral", "energy_released_eV": {"HSE06": 0.63, "DD-r²SCAN": 0.79, "HISS": 0.67, "r²SCAN": 0.55}, "barrier_on_the_curves_eV": {"HSE06": 0.14, "DD-r²SCAN": 0.27, "HISS": 0.21, "r²SCAN": 0.11}, "Marcus's_barrier_eV": {"HSE06": 0.14, "DD-r²SCAN": 0.27, "HISS": 0.06, "r²SCAN": 0.11}, "emitted_light_eV": {"HSE06": 0.38, "DD-r²SCAN": 0.53, "HISS": 0.36, "r²SCAN": 0.32}, "its_width_at_0_K_eV": {"DD-r²SCAN": 0.33}, "absorbed_light_that_frees_the_carrier_eV": {"HSE06": 0.89, "DD-r²SCAN": 1.06, "HISS": 1.08, "r²SCAN": 0.78}, "no_cross_section": "No usable electron–phonon coupling was obtained."}, "hole_capture": {"reaction": "v_Si(-1) + h⁺ → v_Si(0)", "centre": "attractive", "energy_released_eV": {"HSE06": 1.59, "DD-r²SCAN": 1.81, "HISS": 2.09, "r²SCAN": 1.17}, "barrier_on_the_curves_eV": {"HSE06": 1.95, "DD-r²SCAN": "over 2.5", "HISS": 1.86, "r²SCAN": 1.1}, "Marcus's_barrier_eV": {"HSE06": 1.75, "DD-r²SCAN": 2.28, "HISS": 2.06, "r²SCAN": 0.96}, "emitted_light_eV": {"HSE06": 1.34, "DD-r²SCAN": 1.55, "HISS": 1.67, "r²SCAN": 0.94}, "its_width_at_0_K_eV": {"HSE06": 0.32, "DD-r²SCAN": 0.33, "HISS": 0.41, "r²SCAN": 0.31}, "absorbed_light_that_frees_the_carrier_eV": {"HSE06": 1.85, "DD-r²SCAN": 2.07, "HISS": 2.39, "r²SCAN": 1.41}, "no_cross_section": "No usable electron–phonon coupling was obtained."}, "agreement_between_methods": {"the_level_lies": {"in the gap's upper half": "HSE06, DD-r²SCAN, HISS and r²SCAN"}, "the_lower_barrier_on_the_curves_is": {"the electron's": "HSE06, DD-r²SCAN, HISS and r²SCAN"}, "the_electron's_capture_is": {"inverted": "HSE06, DD-r²SCAN, HISS and r²SCAN"}, "the_hole's_capture_is": {"inverted": "HSE06, DD-r²SCAN, HISS and r²SCAN"}, "range_of_λ_among_the_hybrids_as_percent_of_its_mean": 36}, "atoms_in_HSE06": {"bonds_and_near_distances_that_change_most_Å_from_0_to_-1": ["C2–C4 3.427 → 3.315", "C3–C4 3.409 → 3.314", "C2–C3 3.409 → 3.316", "Si6–C4 1.851 → 1.829", "C2–Si1 1.851 → 1.829", "C4–Si3 1.851 → 1.832", "C3–Si2 1.851 → 1.832", "C3–Si4 1.851 → 1.832", "Si5–C2 1.851 → 1.832"], "shortest_distances_between_a_vacancy's_neighbours_Å": ["C–C 3.41 → 3.31 (3.08 in the perfect crystal)", "C–C 3.41 → 3.32 (3.08 in the perfect crystal)", "C–C 3.43 → 3.31 (3.08 in the perfect crystal)", "C–C 3.41 → 3.39 (3.08 in the perfect crystal)", "C–C 3.41 → 3.40 (3.08 in the perfect crystal)", "C–C 3.43 → 3.40 (3.08 in the perfect crystal)"], "columns": "atom | place at x = 0, in Å from the defect's middle | move to x = 1, in Å | moments at x = 0 and 1, in μB | Bader charges likewise", "nearest_atoms": ["C1 | 1.20 -1.21 -1.21 | 0.03 -0.01 -0.01 | -0.56 -0.58 | -2.24 -2.25", "C2 | -1.20 -1.21 1.21 | 0.02 0.04 -0.04 | 0.56 0.42 | -2.24 -2.40", "C3 | 1.20 1.21 1.21 | -0.03 -0.04 -0.04 | -0.56 0.42 | -2.24 -2.40", "C4 | -1.20 1.21 -1.21 | 0.02 -0.04 0.04 | 0.56 0.41 | -2.24 -2.41", "Si1 | -2.18 0.02 2.19 | 0.01 -0.01 -0.02 | 0.05 0.03 | 2.87 2.87", "Si2 | 2.18 2.19 -0.02 | -0.02 -0.02 0.01 | -0.05 0.04 | 2.87 2.87", "Si3 | -2.18 -0.02 -2.19 | 0.01 0.01 0.03 | 0.05 0.04 | 2.87 2.86", "Si4 | 2.18 -0.02 2.19 | -0.02 0.01 -0.02 | -0.05 0.04 | 2.87 2.86", "Si5 | -2.18 -2.19 -0.02 | 0.01 0.03 0.01 | 0.05 0.04 | 2.87 2.86", "Si6 | -2.18 2.19 0.02 | 0.01 -0.02 -0.01 | 0.05 0.03 | 2.87 2.87"]}, "curves_in_HSE06": {"columns": "x | Q in u½Å | the cell's energy in eV above its own minimum, of v_Si(0) | of v_Si(-1). Brackets mark a point that the curve leaves out, as one charge's electrons are changing their state there or before it, and a dash one that wasn't obtained.", "points": ["-3.84 | -2.77 | 2.597 | (3.846)", "-2.82 | -2.03 | 1.399 | 2.504", "-1.85 | -1.33 | 0.600 | 1.405", "-0.89 | -0.64 | 0.141 | 0.625", "0.00 | 0.00 | 0.000 | 0.175", "0.25 | 0.18 | 0.011 | 0.098", "0.50 | 0.36 | 0.044 | 0.044", "0.75 | 0.54 | 0.098 | 0.011", "1.00 | 0.72 | 0.174 | 0.000", "1.89 | 1.36 | 0.619 | 0.140", "2.85 | 2.06 | 1.389 | 0.599", "3.84 | 2.76 | 2.473 | 1.398", "4.88 | 3.51 | 3.910 | 2.596"]}, "repeats": {"HSE06_in_90_sites_at_one_k_point": {"level_above_valence_band_eV": 1.62, "distance_u½Å": 0.68, "relaxation_energies_eV": [0.26, 0.26], "barriers_eV": {"electron": 0.11, "hole": 1.93}, "sum_of_that_cell's_own_two_relaxation_energies_at_those_structures_eV": {"HSE06 in our DFT code": 0.306, "HSE06 in VASP 6.6.1, at 600 eV": 0.305, "the RPA on HSE06's orbitals, in our DFT code, for which one k-point is rough, above all in a narrow gap": 0.285}}, "HSE06_in_512_sites_at_one_k_point": {"level_above_valence_band_eV": 1.6, "distance_u½Å": 0.76, "relaxation_energies_eV": [0.25, 0.25], "barriers_eV": {"electron": 0.14, "hole": 2.03}, "cross_sections_at_300_K_cm²": {"electron": 1.6e-17, "hole": 1.7e-22}}, "electron's_barrier_in_HSE06_by_a_search_in_all_coordinates_eV": "0.14, by extrapolation", "hole's_barrier_in_HSE06_by_a_search_in_all_coordinates_eV": "1.15, by extrapolation"}, "host_crystal": {"primitive_cell_Å": ["2.1783 -2.1783 0.0000", "-2.1783 0.0000 -2.1783", "2.1783 2.1783 0.0000"], "supercell_matrix": [[-3, 0, 3], [-3, 0, -3], [-3, -6, -3]], "nearest_image_Å": 13.1, "means_over_directions_in_r²SCAN": {"optical_permittivity": 6.55, "static_permittivity": 9.86, "mean_longitudinal_optical_phonon_meV": 121}, "masses_of_one_band_and_valley_in_HSE06": {"electron": {"density_of_states": 0.32, "harmonic_mean": 0.28}, "hole": {"density_of_states": 1.7, "harmonic_mean": 0.46}}}, "notes_on_the_results": {"notes_with_values_in_HSE06_unless_they_name_another_method": ["In the search for starts v_Si(0) had another spin within 0.1 eV, so its spin is undecided.", "v_Si(0) has opposed moments, and may be a broken-symmetry stand-in for its true spin state.", "This v_Si(-1) lies 0.20 eV above the lowest that was found at that charge, which has a net spin of 3 μB against this one's 1. The level between the two charges' lowest states is at 1.39 eV from the valence band's edge.", "v_Si(-1) has opposed moments, and may be a broken-symmetry stand-in for its true spin state.", "One carrier changes the net spin by only 1 μB, so no single capture joins the two charges' lowest states."]}, "run_times": ["HSE06 relaxation and search for lower electronic states in our DFT code, 4 runs (215 atoms): 30 to 55 s each on one H200.", "HSE06 in our DFT code: both charges' relaxations, the points of both curves, and the searches for lower electronic states, 3 runs (89 to 511 atoms): 111 to 532 s each on one H200.", "HSE06 relaxation of the perfect supercell, and band edges in the primitive cell, in our DFT code, 3 runs (90 to 512 atoms): 11 to 16 s each on one H200.", "DD-r²SCAN in our DFT code: both charges' relaxations, the points of both curves, and the searches for lower electronic states (215 atoms): 358 s on one H200.", "DD-r²SCAN relaxation of the perfect supercell, and band edges in the primitive cell, in our DFT code (216 atoms): 19 s on one H200.", "HISS in our DFT code: both charges' relaxations, the points of both curves, and the searches for lower electronic states (215 atoms): 353 s on one H200.", "HISS relaxation of the perfect supercell, and band edges in the primitive cell, in our DFT code (216 atoms): 27 s on one H200.", "r²SCAN in our DFT code: both charges' relaxations, the points of both curves, and the searches for lower electronic states (215 atoms): 828 s on 32 vCPUs (AMD EPYC).", "r²SCAN relaxation of the perfect supercell, and band edges in the primitive cell, in our DFT code (216 atoms): 22 s on 32 vCPUs (AMD EPYC).", "HSE06 electron–phonon couplings with the band edges in our DFT code (511 atoms): 314 s on one H200.", "HSE06 search for the two states' crossing in all coordinates, in our DFT code, 2 runs (215 atoms): 309 to 833 s each on one H200.", "two points in the RPA on HSE06's orbitals in our DFT code, in the small cell, 2 runs (89 atoms): 141 to 154 s each on one H200."]}